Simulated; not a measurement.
{"formula": "SrCoZnP", "space_group": "P4/nmm", "property": "relaxed structure and formation energy", "method": {"name": "r²SCAN+rVV10", "program": "dft", "known_error": "On layered crystals in our tests, it missed measured formation enthalpies by 0.08 eV per atom and volumes by 1.9% on average. Its competing phases and elements may have used any of our builds. Put on one zero, their energies agreed within 0.13 meV per atom in nine of ten, but about one magnetic run in fifty ended in another state."}, "notes": ["A learned potential took the relaxation's first steps, and DFT finished it. No distortion of lower symmetry was looked for, except any that an order of spins or orbitals brings, so the crystal may be unstable against one.", "The hull is built from a list of measured and predicted phases of these elements, in the same method. Most of those were relaxed by a learned potential and then loosely by DFT, which in a few left the potential's cell as it was.", "In our tests the cohesive energies of 22 transition metals missed by 0.4 eV per atom on average, and a compound carries its elements' errors in proportion.", "The states at the Fermi level are averaged over about 0.1 eV.", "Our list of phases has no other structure of this formula, so none was compared.", "r²SCAN puts the magnetic metals Cr, Fe and Co too low in energy beside many of their compounds, so one that has been made can seem unstable, most of all where that element is among its competing phases. In our tests, the formation energies of CoSb, Co₂P, Zr₂Co, HfCo₂, FeGe, FeSi and Cr₃Si lay about 0.1 to 0.2 eV per atom above measured ones, but those of Pt's alloys with Cr or Fe (CrPt₃, FePt, FePt₃ and Fe₃Pt) lay about as far below.", "r²SCAN+rVV10 can give a metal moments that are too large, or that the real one lacks, and can choose the wrong order."], "caution": "Some of these results are doubtful; see the notes after them.", "structure": {"origin_choice": 2, "cell": {"a": 3.767, "c": 11.125}, "sites": [["Sr", "2c", 0.25, 0.25, 0.2434], ["Co", "2a", 0.75, 0.25, 0], ["Zn", "2b", 0.75, 0.25, 0.5], ["P", "2c", 0.25, 0.25, 0.8978]], "relaxed_in": "r²SCAN+rVV10", "before_relaxation": {"source": "a calculated one from the Alexandria database", "space_group": "P4/nmm", "origin_choice": 2, "cell": {"a": 3.747, "c": 11.54}, "sites": [["Sr", "2c", 0.25, 0.25, 0.2399], ["Co", "2a", 0.75, 0.25, 0], ["Zn", "2b", 0.75, 0.25, 0.5], ["P", "2c", 0.25, 0.25, 0.8954]]}}, "values": {"formation_energy_eV_per_atom": -0.576, "energy_above_hull_meV_per_atom": 142, "cohesive_energy_eV_per_atom": 3.62, "band_gap_eV": 0.0, "states_at_fermi_level_per_eV_per_atom": 0.44, "unenhanced_sommerfeld_coefficient_mJ_per_K2_per_mol_of_atoms": 1.03, "density_g_per_cm3": 5.11, "volume_Å3_per_atom": 19.73, "magnetic_order": "ferromagnetic", "kind_of_order_is_decided_in_this_method": false, "net_moment_μB_per_formula_unit": 0.49, "dimensions_of_bonding": 3, "is_polar": false, "nearest_neighbours_Å": {"Co–P": 2.2, "Zn–Zn": 2.66, "Sr–P": 3.09}, "neighbours": {"Sr": "4 P at 3.09 Å, 4 Co at 3.30 Å and 4 Zn at 3.42 Å [1 more P at 3.85 Å]", "Co": "4 P at 2.20 Å and 4 Co at 2.66 Å [CoP₄ tetrahedron, angles 105 to 118°]", "Zn": "4 Zn at 2.66 Å and 4 Sr at 3.42 Å", "P": "4 Co at 2.20 Å and 4 Sr at 3.09 Å [PCo₄Sr₄ square antiprism]"}, "shortest_distances_of_other_pairs_Å": {"Sr–Sr": 3.77}, "lowest_mixture_of_other_formulas": [{"formula": "Sr2ZnP2", "space_group": "Cmc2_1", "share_of_atoms": 0.572, "formation_energy_eV_per_atom": -1.119, "structure_is_from": "Alexandria"}, {"formula": "Co", "share_of_atoms": 0.229}, {"formula": "Sr4Zn51", "space_group": "R-3", "share_of_atoms": 0.146, "formation_energy_eV_per_atom": -0.218, "structure_is_from": "the Materials Project"}, {"formula": "SrCo2P2", "space_group": "I4/mmm", "share_of_atoms": 0.053, "formation_energy_eV_per_atom": -0.854, "structure_is_from": "the Materials Project"}], "energy_above_that_mixture_meV_per_atom": 142}, "notes_on_the_results": {"notes": ["Through its 4 P, Sr shares edges with 4 Sr and 4 Co, and corners with 4 Sr (Sr–P–Sr 119°) and 8 Co. Through its 4 P, Co shares edges with 4 Sr and 4 Co, and corners with 8 Sr and 4 Co (Co–P–Co 118°). That count leaves out Zn.", "The formation energy is relative to fcc Sr (ferromagnetic in r²SCAN+rVV10, unlike the real metal; the moments lower that metal by about 8 meV per Sr atom), ferromagnetic fcc Co (lower in r²SCAN+rVV10 than its usual form), hcp Zn and black P (measured enthalpies usually start from red P or else from white P, which lies higher).", "The magnetic order is undecided, since the lowest states are too close to rank with confidence."]}, "run_times": {"relaxation_and_ground_state": ["The learned potential PET-OMat, first guess at the structure, which DFT may not use (8 atoms): 9 s on 4 vCPUs (AMD EPYC).", "r²SCAN+rVV10 single point, 3 runs (8 atoms): from 12 s (288 k-points, light settings) to 18 s (288 k-points, spin-polarised, light settings) on 4 vCPUs (AMD EPYC), summing to 44 s.", "r²SCAN+rVV10 single point, 15 runs (spin-polarised): from 8 s (16 atoms, 144 k-points, light settings) to 85 s (32 atoms, 256 k-points) on 16 vCPUs (AMD EPYC), summing to 6.0 min.", "r²SCAN+rVV10 relaxation, 8 runs (spin-polarised): from 15 s (8 atoms, 256 k-points, 6 steps) to 1.8 min (32 atoms, 256 k-points, 4 steps) on 16 vCPUs (AMD EPYC), summing to 6.0 min.", "r²SCAN+rVV10 single point (8 atoms, 288 k-points, spin-polarised, light settings): 5.3 min on 4 vCPUs (AMD EPYC).", "r²SCAN+rVV10 single point with band energies (8 atoms, 1,024 k-points, bands at 149 k-points, spin-polarised): 36 s on 16 vCPUs (Intel Xeon).", "Together these used 3.8 vCPU-hours."]}}